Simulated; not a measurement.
{"reaction": "Te(nPr)Cl → TeCl + nPr", "what": "Loss of nPr from chloro(propyl)tellurium as a radical, in the gas", "ligands": {"nPr": "propyl"}, "about": "Each species is calculated as one uncharged molecule in vacuum, in its lowest form found, whatever its form in a real solid, liquid or vapour. Molecules are chosen to fill series, and some have never been made.", "series": ["Loss of nPr from M(nPr)Cl as a radical, in the gas", "Loss of X from TeClX as a radical, in the gas", "Loss of nPr from Te(nPr)Z as a radical, in the gas"], "method": {"program": "The DFT code, in Gaussian basis sets, with all electrons and scalar relativity (X2C).", "structures": "Shapes, conformers and spins were searched with the learned potential OrbMol-v2. The lowest few of each spin were then relaxed in PBE0-D3(BJ), which also gave the harmonic vibrations. That used x2c-TZVPPall on C and H, and the energies' basis on other atoms.", "energies": "Single points on those structures, each with a search for lower electronic states, in x2c-TZVPPall (quadruple zeta from K on) with added diffuse functions, and with no counterpoise correction. Open shells are unrestricted, and so is a singlet where that lowers it. Each species has the spin that is lowest in ωB97M-V, which is the main method. ωB97M(2) is a double hybrid.", "CCSD(T)": "On restricted Hartree–Fock orbitals, in x2c-TZVPPall, plus MP2's change on going to x2c-QZVPPall with added diffuse functions. Hf to Hg instead have cc-pwCVTZ-PP and cc-pwCVQZ-PP, with core potentials. The valence is correlated, with any shells just under it, and the rest is frozen. It isn't extrapolated to a complete basis.", "thermal_terms": "An ideal gas at 1 bar, of rigid rotors with PBE0-D3(BJ)'s unscaled harmonic vibrations. The entropy of modes under about 100 cm⁻¹ is damped by Grimme's formula. Only one conformer counts, so entropies and free energies of floppy molecules are rough. All the methods share these terms, and the spin–orbit shift.", "charges_and_bond_orders": "Intrinsic charges and spin populations come from the DFT code's own form of intrinsic atomic orbitals, and bond orders are Wiberg–Mayer indices in similar orbitals.", "spin_orbit_coupling": "Its shift is that of self-consistent two-component PBE0, in a triple-zeta basis with spin–orbit core potentials on heavy atoms. A light degenerate radical has its first-order lowering instead, and a free F, Cl or Br atom has its hydride's shift plus that lowering (an atom's from the DFT code's built-in PBE atom)."}, "check_against_measurements": "On 36 measured main-group bond enthalpies (nearly all to H, halogens or alkyls, and none of them to Ga or In), ωB97M-V is off by a mean of 10 kJ/mol (3.1%), and passes the marks that were set beforehand. Its changes between like molecules are 18% off, and 40 of the 40 clear ones have the right sign. The other methods' mean errors are PBE0-D3(BJ) 4.7% on 39, r²SCAN-D4 5.4% on 39, ωB97M(2) 3.3%, CCSD(T) 3.3% on 38. Cases that the two ωB97M functionals were probably fitted to don't count for those.", "check_of_the_search": "Of 139 random reactions that were searched again, with 2.5 times the effort and other random starts, 0 of 263 species and 2 of 32 saddles came out over 4 kJ/mol lower. The largest fall in a barrier was 41 kJ/mol (13%). The reaction enthalpies moved by a mean of 0.1 kJ/mol (0.04%). That leaves out 1 whose repeat hadn't ended.", "doubts": ["TeCl has a degenerate ground state, whose spin–orbit lowering (about 22 kJ/mol to first order) is treated only roughly, and may be missed in part or wholly. Every method shares that error."], "products_less_reactants": {"enthalpy_at_298_K_kJ_per_mol": {"ωB97M-V": 213.8, "PBE0-D3(BJ)": 213.5, "r²SCAN-D4": 196.2, "ωB97M(2)": 224.7, "CCSD(T)": 221.9}, "agreement": "The 5 values agree on its sign. They span 29 kJ/mol, or 13% of ωB97M-V's.", "its_parts_kJ_per_mol": {"ωB97M-V electronic energy": 251.2, "spin–orbit shift": -25.5, "PBE0-D3(BJ) zero-point energy": -15.2, "heating to 298 K": 3.2}, "PBE0-D3(BJ)_entropy_at_298_K_J_per_mol_K": 167, "ωB97M-V_Gibbs_energy_at_1_bar_kJ_per_mol": {"298 K": 164, "500 K": 129, "700 K": 94}, "D3(BJ)_dispersion's_part_of_PBE0's_value_kJ_per_mol": 12.8}, "the_broken_bond_in_PBE0-D3(BJ)": {"ligand": "nPr", "distances_Å": {"Te–C": 2.143}, "bond_order": 0.97, "relaxed_force_constant_N_per_m": 200, "ligand's_intrinsic_charge_e": -0.09, "ligand's_Bader_charge_e": -0.14, "electronic_energy_to_part_the_unrelaxed_fragments_kJ_per_mol": 277, "their_relaxation_afterwards_kJ_per_mol": {"the rest": -1, "the ligand": -26}}, "ceilings_on_the_rate": {"method": "A rough ceiling, as no path was searched: the equilibrium constant, times the rate at which the two products would rejoin if every collision of hard spheres 5 Å across did so, and at most kT/h. A barrier to rejoining, a change of spin or the need to line up makes the real rate lower, perhaps by powers of ten. It's the forward rate alone, in the high-pressure limit, so a small molecule at a reactor's pressure can be far slower, and a surface far faster. The rates aren't checked against measurements, and an error of 10 kJ/mol changes one 8-fold at 300 °C. The methods share their entropies, whose error can be tenfold too, and isn't in the spread.", "200 °C": {"log10_of_the_rate_per_s": {"ωB97M-V": -4.9, "PBE0-D3(BJ)": -4.9, "r²SCAN-D4": -3.0, "ωB97M(2)": -6.2, "CCSD(T)": -5.8}, "spread_across_methods_in_powers_of_ten": 3.2, "in_ωB97M-V": {"set_by": "the products' parting", "ΔH_kJ_per_mol": 214, "log10_of_the_prefactor_of_exp(−ΔH/RT)_per_s": 18.7}}, "300 °C": {"log10_of_the_rate_per_s": {"ωB97M-V": -0.8, "PBE0-D3(BJ)": -0.8, "r²SCAN-D4": 0.8, "ωB97M(2)": -1.8, "CCSD(T)": -1.6}, "spread_across_methods_in_powers_of_ten": 2.6, "in_ωB97M-V": {"set_by": "the products' parting", "ΔH_kJ_per_mol": 213, "log10_of_the_prefactor_of_exp(−ΔH/RT)_per_s": 18.6}}, "400 °C": {"log10_of_the_rate_per_s": {"ωB97M-V": 2.1, "PBE0-D3(BJ)": 2.1, "r²SCAN-D4": 3.4, "ωB97M(2)": 1.2, "CCSD(T)": 1.4}, "spread_across_methods_in_powers_of_ten": 2.2, "in_ωB97M-V": {"set_by": "the products' parting", "ΔH_kJ_per_mol": 213, "log10_of_the_prefactor_of_exp(−ΔH/RT)_per_s": 18.6}}}, "species": [{"species": "Te(nPr)Cl", "name": "chloro(propyl)tellurium", "formula": "C3H7ClTe", "spin": "singlet", "starts_relaxed": {"by the learned potential": 32, "by DFT, until clearly higher": 3}, "in_PBE0-D3(BJ)": {"bonds_to_the_centre": [{"ligand": "nPr", "count": 1, "distances_Å": {"Te–C": 2.143}, "bond_order": 0.97, "relaxed_force_constant_N_per_m": 200, "ligand's_intrinsic_charge_e": -0.09}, {"ligand": "Cl", "count": 1, "distances_Å": {"Te–Cl": 2.341}, "bond_order": 0.87, "relaxed_force_constant_N_per_m": 228, "ligand's_intrinsic_charge_e": -0.34}], "angles_degrees": {"C–Te–Cl": [94]}, "centre's_charge_e": {"intrinsic": 0.42, "Bader": 0.63}, "dipole_moment_D": 2.57, "highest_filled_level_eV": -6.14, "orbital_gap_eV": 3.98, "zero_point_energy_kJ_per_mol": 249.2, "entropy_at_298_K_J_per_mol_K": 373, "strongest_harmonic_infrared_bands_[cm⁻¹,km/mol]": [[373, 25], [3033, 22], [3043, 21], [3116, 26], [3130, 27]], "atoms_Å": "Te 0.000 0.000 0.000; C -0.111 3.340 1.313; C -0.242 2.143 2.234; C -0.996 0.977 1.626; H -1.093 3.720 1.019; H 0.429 4.153 1.800; H 0.432 3.076 0.402; H 0.746 1.803 2.558; H -0.774 2.438 3.146; H -1.199 0.189 2.351; H -1.952 1.288 1.193; Cl 1.722 -0.857 1.334"}}, {"species": "TeCl", "name": "tellurium monochloride", "formula": "ClTe", "spin": "doublet", "⟨S²⟩_in_ωB97M-V": 0.753, "starts_relaxed": {"by the learned potential": 8, "by DFT, until clearly higher": 1}, "in_PBE0-D3(BJ)": {"bonds_to_the_centre": [{"ligand": "Cl", "count": 1, "distances_Å": {"Te–Cl": 2.31}, "bond_order": 1.04, "relaxed_force_constant_N_per_m": 254, "ligand's_intrinsic_charge_e": -0.27}], "centre's_charge_e": {"intrinsic": 0.27, "Bader": 0.44}, "centre's_intrinsic_spin_population": 0.92, "dipole_moment_D": 1.35, "highest_filled_level_eV": -6.43, "orbital_gap_eV": 2.1, "zero_point_energy_kJ_per_mol": 2.4, "entropy_at_298_K_J_per_mol_K": 253, "strongest_harmonic_infrared_bands_[cm⁻¹,km/mol]": [[394, 27]], "atoms_Å": "Te 0.000 0.000 0.000; Cl -0.025 -2.109 0.943"}}, {"species": "nPr", "name": "propyl radical", "formula": "C3H7", "smiles": "[CH2]CC", "spin": "doublet", "⟨S²⟩_in_ωB97M-V": 0.753}], "run_times": ["search over shapes, conformers and spins, with the learned potential OrbMol-v2, 3 runs (2 to 12 atoms): 8 to 50 s each on 4 vCPUs (AMD EPYC).", "PBE0-D3(BJ) relaxations and vibrations, in the DFT code, 3 runs (2 to 12 atoms): 15 to 277 s each on 4 vCPUs (AMD EPYC).", "single points in four functionals, with PBE0's charges and bond orders, in the DFT code, 3 runs (2 to 12 atoms): 35 to 220 s each on 4 vCPUs (AMD EPYC).", "PBE0 single points without and with spin–orbit coupling, in the DFT code, 3 runs (2 to 12 atoms): 13 to 18 s each on 4 vCPUs (AMD EPYC).", "CCSD(T) in a triple-zeta basis, and MP2 in a quadruple-zeta one, in the DFT code (12 atoms): 56 s on 16 vCPUs (AMD EPYC).", "CCSD(T) in a triple-zeta basis, and MP2 in a quadruple-zeta one, in the DFT code (2 atoms): 16 s on 4 vCPUs (AMD EPYC).", "CCSD(T) in a triple-zeta basis, and MP2 in a quadruple-zeta one, in the DFT code (10 atoms): 22 s on 8 vCPUs (AMD EPYC).", "PBE0-D3(BJ) single points of the two unrelaxed fragments, in the DFT code (2 atoms): 11 s on 4 vCPUs (AMD EPYC)."]}